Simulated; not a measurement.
{"formula": "KHfS3", "space_group": "C2/c", "property": "spin–orbit splittings at the band edges", "method": {"name": "r²SCAN with spin–orbit coupling", "program": "dft", "known_error": "In our tests on 11 semiconductors with no atom heavier than tellurium, r²SCAN's split-off energies were typically 5% under the measured ones (in Carrier and Wei, arXiv:cond-mat/0403409), while its gaps are usually too narrow, and its spin splittings have had only one test against measurement (Sakano et al., arXiv:1205.3005)."}, "notes": ["The bands, and so the gap, were made self-consistent with spin–orbit coupling, with no atom moved.", "The crystal has an inversion, which with time reversal keeps every level twofold, so no band's spins are split.", "Coordinates of k are in the reciprocal axes of the conventional cell.", "The remaining notes are on the crystal's structure and ground state.", "The gap in r²SCAN+rVV10 is typically 20 to 30% too narrow, by our tests."], "values": {"r²SCAN_gap_without_the_coupling_eV": 1.99, "r²SCAN_gap_with_the_coupling_eV": 1.99, "valence_top_at": "near k = (0.54, 0, 0.33)", "conduction_bottom_at": "near k = (0.43, 0, −0.4)", "valence_spin_splitting_meV": 0, "valence_spin_splitting_coefficient_α_eV_Å": 0, "conduction_spin_splitting_meV": 0, "conduction_spin_splitting_coefficient_α_eV_Å": 0}, "structure": {"cell": {"a": 11.9, "b": 13.625, "c": 6.376, "beta": 91.52}, "sites": [["K", "8f", 0.1643, 0.0919, 0.3717], ["Hf", "4e", 0, 0.4241, 0.25], ["Hf", "4e", 0, 0.697, 0.25], ["S", "8f", 0.076, 0.1312, 0.8411], ["S", "8f", 0.1215, 0.3106, 0.4358], ["S", "8f", 0.1235, 0.4297, 0.9286]], "relaxed_in": "r²SCAN+rVV10", "starting_structure": "a calculated one from the Alexandria database"}, "ground_state": {"method": "r²SCAN+rVV10", "program": "dft", "energy_above_hull_meV_per_atom": 33, "magnetic_order": "none"}, "notes_on_the_results": {"notes": ["Without the coupling, neither edge is a threefold level that lies clear of the other bands, so no split-off energy is given."]}, "run_times": {"this_property": ["r²SCAN single point (20 atoms, 24 k-points): 32 s on 4 vCPUs (Intel Xeon).", "r²SCAN single point (20 atoms, 80 k-points): 14 s on 16 vCPUs (Intel Xeon).", "r²SCAN single point with band energies, 2 runs (20 atoms, 24 k-points): 17 s (bands at 32 k-points) and 23 s (bands at 68 k-points) on 16 vCPUs (Intel Xeon).", "r²SCAN+SOC single point with band energies (20 atoms, 24 k-points, with a search for the band edges over many further k-points): 30 s on 16 vCPUs (Intel Xeon).", "Together these used 25 vCPU-minutes."]}}